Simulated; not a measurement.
{"formula": "Ag3Mg2SbO6", "space_group": "P3_112", "property": "band gap under pressure", "method": {"name": "r²SCAN, from cells of slightly less and more volume with the shape and atoms relaxed, at 0 K", "program": "dft", "known_error": "In our tests of r²SCAN on nine mostly stiff crystals without moments, the gap's dE/d ln V was on average 1.0 eV from the measured one and its dE/dP 7 meV per GPa, though a soft crystal's error per GPa can be many times that."}, "notes": ["The slopes leave out spin–orbit coupling, which can change them.", "The remaining notes are on the crystal's structure and ground state.", "r²SCAN puts Cu's and Ag's filled d levels too high, so such a compound's gap is typically 0.8 to 1.5 eV too narrow, and can close."], "values": {"gap_slope_with_pressure_meV_per_GPa": 17.0, "gap_slope_with_log_volume_eV": -1.98, "least_direct_gap_slope_with_log_volume_eV": -2.2, "hydrostatic_bulk_modulus_GPa": 117}, "structure": {"cell": {"a": 5.356, "c": 18.71}, "sites": [["Ag", "3a", 0.107, 0.893, "1/3"], ["Ag", "3a", 0.4441, 0.5559, "1/3"], ["Ag", "3a", 0.7813, 0.2187, "1/3"], ["Mg", "3b", 0.4451, 0.5549, "5/6"], ["Mg", "3b", 0.7784, 0.2216, "5/6"], ["Sb", "3b", 0.1118, 0.8882, "5/6"], ["O", "6c", 0.0957, 0.2079, 0.5549], ["O", "6c", 0.1118, 0.5424, 0.1117], ["O", "6c", 0.4314, 0.2074, 0.8883]], "relaxed_in": "r²SCAN", "starting_structure": "a guess, made by putting other elements into another crystal's structure, and relaxing or resizing it with learned potentials"}, "ground_state": {"method": "r²SCAN", "program": "dft", "energy_above_hull_meV_per_atom": 0, "band_gap_eV": 1.45, "band_gap_with_spin_orbit_eV": 1.44, "magnetic_order": "none"}, "notes_on_the_results": {"notes": ["With 2% less and more volume (steps of 0.02 in ln V), and the shape and atoms relaxed, the pressure changes by +2.44 and −2.23 GPa, which is a bulk modulus of 117 GPa. Each 1% of volume changes a by 0.42% and c by 0.16%.", "The r²SCAN gap changes by +36 meV when squeezed and by −43 meV when stretched, so dE/d ln V is −1.98 eV and dE/dP is 17.0 meV per GPa.", "The least direct gap changes by +44 meV when squeezed and by −44 meV when stretched, so its dE/d ln V is −2.20 eV and its dE/dP is 18.9 meV per GPa."]}, "run_times": {"this_property": ["r²SCAN relaxation in a fixed cell, 5 runs (36 atoms, 98 k-points): from 25 s (1 step) to 50 s (4 steps) on 16 vCPUs (AMD EPYC), summing to 3.0 min.", "r²SCAN single point with band energies, 3 runs (36 atoms, 48 k-points): from 20 s (bands at 15 k-points) to 20 s (bands at 14 k-points) on 16 vCPUs (AMD EPYC), summing to 60 s.", "Together these used 64 vCPU-minutes."]}}